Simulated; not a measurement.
{"formula": "Rb2EuMgBi2", "space_group": "P-4m2", "property": "effective masses", "method": {"name": "r²SCAN+rVV10 without spin–orbit coupling or phonons, as the bare bands' conductivity masses, averaged over each edge's carriers at 300 K", "program": "The DFT code and BoltzTraP2 26.3.1", "known_error": "We have no test on magnets or on bands as narrow as its holes', whose masses depend strongly on the functional, and whose real carriers often hop as small polarons."}, "notes": ["A carrier's mass is the harmonic mean over directions.", "The distance to the next band is the least at one k-point, among the states within 0.1 eV of the edge.", "The moments are held in their order, which a real crystal may have lost at 300 K. Another order, even of nearly the same energy, can halve or double a heavy mass.", "Values are capped at 50 mₑ. A heavier mass is only rough, and the interpolation's noise can make it far too light.", "r²SCAN+rVV10 puts europium's filled 4f states too high, so the holes here may be theirs where a real crystal's aren't.", "The remaining notes are on the crystal's structure and ground state.", "r²SCAN can make the volume of a compound of divalent Eu 5% too small.", "r²SCAN puts europium's filled 4f states too high, so the real gap may be much wider than r²SCAN's.", "With spin–orbit coupling a gap in r²SCAN+rVV10 is usually too narrow, so it needn't be nearer the real one than the gap without.", "r²SCAN+rVV10 can choose the wrong magnetic order, or give one to a crystal that really has none."], "caution": "Some of these results are doubtful; see the notes after them.", "structure": {"cell": {"a": 5.234, "c": 8.719}, "sites": [["Rb", "2g", 0, 0.5, 0.3576], ["Eu", "1a", 0, 0, 0], ["Mg", "1b", 0.5, 0.5, 0], ["Bi", "2g", 0, 0.5, 0.7936]], "relaxed_in": "r²SCAN+rVV10", "starting_structure": "a calculated one from the Open Quantum Materials Database"}, "values": {"electron_mass_mₑ": 0.41, "electron_masses_by_direction_mₑ": {"in the ab plane": 0.38, "along c": 0.47}, "electron_density_of_states_mass_mₑ": 0.46, "effective_density_of_conduction_states_at_300_K_per_cm3": 7.8e+18, "distance_to_the_next_conduction_band_of_its_spin_eV": 0.75, "hole_mass_mₑ": "over 50", "hole_masses_by_direction_mₑ": {"in the ab plane": "over 50", "along c": "over 50"}, "hole_density_of_states_mass_mₑ": "over 50", "distance_to_the_next_valence_band_of_its_spin_eV": 0.0}, "ground_state": {"method": "r²SCAN+rVV10", "program": "dft", "energy_above_hull_meV_per_atom": 6, "magnetic_order": "antiferromagnetic"}, "notes_on_the_results": {"notes": ["Spin–orbit coupling, which is left out, takes much of r²SCAN+rVV10's gap, so the real masses may be far from these, and even several times lighter.", "Holes: 160 mₑ in the ab plane and 280 along c, with a harmonic mean of 180. Their density-of-states mass, with all bands and valleys, is 54 mₑ. At the edge's own wavevector, the next band of its spin lies 0.01 eV lower. Among the states within 0.1 eV of the edge, that vertical distance falls to zero.", "The gap of these bands, 0.17 eV, is well under HSE06's, 1.00, so their edges may be other states than the real ones, or have other shapes.", "The magnetic cell is twice as large as the crystal's primitive cell. That folds the bands, so the next band can be the same one, brought from another wavevector."]}, "run_times": {"this_property": ["r²SCAN+rVV10 single point with band energies, 7 runs (12 atoms, 200 k-points, spin-polarised): from 38 s (bands at 1 k-point) to 2.7 min (bands at 320 k-points) on 16 vCPUs, summing to 9.3 min.", "BoltzTraP2, band interpolation and Boltzmann transport (12 atoms, 16 bands, 162 irreducible k-points): 9 s on 4 vCPUs (AMD EPYC).", "Together these used 2.5 vCPU-hours."]}}